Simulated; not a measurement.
{"formula": "CsRbCoI4", "space_group": "P2_1/m", "property": "orbital make-up of the electronic states", "method": {"name": "r²SCAN+U+rVV10 (U = 2.3 eV on Co), with Löwdin's projections of the states", "program": "our DFT code", "known_error": "In our tests on eleven compounds of Cr to Ni, VASP's U, which acts on other orbitals than our DFT code's, gave the d states 1 to 9 points more of the valence edge, in one made the lowest empty state another band's, and moved the d states' centre up by up to 0.4 eV and the anion's p down by up to 0.6 in the five where those were compared, while another choice of orbitals often changes a share by 10 to 60% of itself."}, "notes": ["Our DFT code projects the states on free atoms' orbitals, made orthogonal by Löwdin's method, and our own script averages over energy, so counts and shares are approximate.", "A shell's centre is the mean energy of the middle 80% of its filled states, over all its element's atoms, and its marks are the means around their 10% and 90% points. Its count includes its share of the bonds, so a formally empty shell has one too.", "Energies are from the valence-band top, and states are counted down to −12 eV, or −17 for Cs 5p, Rb 4p and I 5p. A shell may have gaps between its marks, so its centre is a mean and needn't be a level. Weight in a distant band can pull a mark far out, and the centre too.", "The U lowers the filled states of the shell that it acts on and raises the empty ones, so these figures depend on its size.", "The shares of the highest filled and the lowest empty state are means over any states that are degenerate with them. Those within 0.3 eV can differ, since a flatter band nearby can outweigh that state.", "The rest of the states lies in shells that aren't named, such as most elements' outer s, or in no orbital, as between the atoms. Most metals' empty p shells aren't projected on, so their neighbours' counts and shares take in part of that weight.", "The empty d shell of Cs isn't projected on, so the other atoms' shares take in part of that weight.", "These states are calculated without spin–orbit coupling, which would split Cs 5p, I 5p and Rb 4p.", "The remaining notes are on the crystal's structure and ground state.", "In our tests on five chlorides and bromides, the gap in r²SCAN with a U was up to 1.5 eV too narrow.", "With spin–orbit coupling a gap in r²SCAN+U+rVV10 is usually too narrow, so it needn't be nearer the real one than the gap without.", "r²SCAN+U+rVV10 can choose the wrong magnetic order, or give one to a crystal that really has none."], "caution": "The crystal's structure or ground state is in some doubt; see the notes after the results.", "values": {"filled_shells": {"Cs 5p": {"electrons_per_atom": 6.0, "centre_eV": -7.38, "lower_mark_eV": -7.4, "upper_mark_eV": -7.3}, "Rb 4p": {"electrons_per_atom": 6.0, "centre_eV": -9.9, "lower_mark_eV": -10.0, "upper_mark_eV": -9.8}, "Co 3d": {"electrons_per_atom": 7.4, "centre_eV": -3.49, "lower_mark_eV": -4.8, "upper_mark_eV": -0.9}, "I 5p": {"electrons_per_atom": 5.6, "centre_eV": -1.16, "lower_mark_eV": -2.6, "upper_mark_eV": -0.3}}, "shares_within_0.3_eV_of_the_valence_band_top_percent": {"I 5p": 91, "Co 3d": 7, "the rest": 2}, "shares_within_0.3_eV_of_the_conduction_band_bottom_percent": {"Co 3d": 82, "I 5p": 12, "the rest": 6}, "shares_of_the_highest_filled_state_percent": {"I 5p": 91, "Co 3d": 7, "the rest": 1}, "shares_of_the_lowest_empty_state_percent": {"Co 3d": 81, "I 5p": 10, "the rest": 8}}, "structure": {"cell": {"a": 7.403, "b": 8.094, "c": 10.864, "beta": 111.21}, "sites": [["Cs", "2e", 0.1846, 0.25, 0.4071], ["Rb", "2e", 0.3046, 0.25, 0.9659], ["Co", "2e", 0.6796, 0.25, 0.7851], ["I", "2e", 0.8604, 0.25, 0.0422], ["I", "2e", 0.9046, 0.25, 0.649], ["I", "4f", 0.4564, -0.0082, 0.725]], "relaxed_in": "r²SCAN+U+rVV10 (U = 2.3 eV on Co)", "starting_structure": "a calculated one from the Alexandria database"}, "ground_state": {"method": "r²SCAN+U+rVV10", "program": "our DFT code", "energy_above_hull_meV_per_atom": 0, "magnetic_order": "antiferromagnetic"}, "notes_on_the_results": {"notes": ["The highest energy at which Cs 5p holds most of the states is −7.33 eV, and the next band begins 2.50 eV above that. The highest energy at which Rb 4p holds most of the states is −9.83 eV, and the next band begins 2.40 eV above that.", "The remaining notes are on the crystal's structure and ground state.", "The electrons with a U may settle in several states, and this is the lowest that a search found in this cell.", "The ground state's band edges weren't searched for again with spin–orbit coupling, so its gap with that may be too wide."]}, "run_times": {"this_property": ["Our DFT code, r²SCAN+U+rVV10 single point with density of states (28 atoms, 3×3×3 k-mesh, 6×6×6 k-mesh for the density of states, spin-polarised): 14 min on 16 vCPUs (Intel Xeon)."]}}